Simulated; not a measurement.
{"film": "amorphous Si₄O₅N₂", "guest": "Ru", "method": "Plane-wave PAW DFT in our DFT code, at Γ, in fixed periodic cells with one added atom of the guest. Many starts were proposed by a learned potential, and r²SCAN found every structure here, with a cutoff of 330 eV, coarse grids and a held total spin. Energies are single points at those structures, with a free spin and the program's search for lower electronic states, in r²SCAN, r²SCAN+rVV10 and PBEsol at 570 eV, and in HSE06 and DD-PBE0 at 510 eV. (The cutoffs are smooth, and the program's warnings quote their upper ends, 10% higher.) Another method may prefer another site, spin or path than r²SCAN's. DD-PBE0 is PBE0 with 1/ε∞ of exact exchange, here 0.39. A full shell with a wide gap was tested for a magnetic state only in r²SCAN. There is no spin–orbit coupling, and no thermal or zero-point term. A cell's highest filled and lowest empty Kohn–Sham levels are given where they lie at the guest, shifted for its images, which can put them outside the gap.", "cells": "The film is modelled by 6 periodic cells, with no surface, which were chosen from 32 for a low energy, a wide gap and few dangling bonds. First learned NEP potentials quenched them from the melt at a median rate of about 4 K/ps and a chosen density, with springs against gas molecules, and the learned PET-MAD-S 1.6 annealed those. r²SCAN, in an earlier build of our DFT code, then aged each by keeping whichever of over 100 local disturbances lowered it, and r²SCAN+rVV10 relaxed it to zero stress. This record uses 2 of them.", "check_against_measurements": "We found no measured energy of solution or charge level to check these against. Ten ions' bonds in silica, two silicate glasses and As₂Se₃ were a mean of 3.7% from those in X-ray absorption, and mostly too long, which missed our mark of 3%. The measured ions have compensating charges nearby, which these lack, and six are in a glass of another composition.", "known_errors": "Cells scatter by a median 0.14 eV, and in 10 trials another seed's first search moved the stablest energy by a mean of 0.15 eV (each about 6% of a typical one), and at worst by 0.65 eV. In cells four times as large, 9 energies at charge +1 moved by a mean of 0.02 eV (about 1%), 16 at +2 by 0.10 eV (2%), and 10 at higher charges by 0.25 eV (5%), and at worst by 0.53 eV. About a tenth of charged sites have a potential that is centred away from the guest, and can be further off. VASP's r²SCAN, at the same structures, differed from 21 energies of solution by a mean of 0.04 eV (1.5%). A search twice as hard found a site over 0.1 eV lower for 16 of 81 charges, and ended that much higher for 3. Real films have rarer and deeper sites, and other defects, than a few small cells do, and their density may differ.", "film_alone": {"atoms_in_a_cell": {"N": 20, "O": 50, "Si": 40}, "density_g_per_cm3": 2.5, "r²SCAN_permittivity_at_Γ_as_a_median_of_three_cells": {"static": 4.71, "optical": 2.55}, "gap_at_Γ_eV": {"r²SCAN": 4.7, "r²SCAN+rVV10": 4.6, "PBEsol": 4.09, "HSE06": 5.65, "DD-PBE0": 7.7}}, "definitions": "An energy of solution is that of moving one atom from its own crystal (hcp Ru, relaxed in each semilocal method on a dense mesh), or from the vacuum, to the lowest site found in a cell. Any electrons go to or from the middle of that method's gap. A real contact sets another Fermi level, and each eV higher adds the charge × 1 eV, so a negative energy needn't mean that the metal dissolves. A charge is the whole cell's, and needn't be the guest's oxidation state. Its images are corrected by Kumagai and Oba's scheme. Charges from −1 to +3 were tried. A learned potential relaxed over 100 starts in a cell, in its voids and its bonds, and at each charge r²SCAN relaxed the lowest few and some others. In cell 1 r²SCAN also started from low sites found there for Cr. The guest replaces no atom, so a slow reaction with the film could end lower. A charge has values only if r²SCAN leaves no loose electron, hole or spin in the film in at least half of the cells, though the film's own bonds may take up or give a pair of electrons. A level under 0 or over the gap lies in a band. Two of the film's atoms count as bonded up to 0.33 Å over their covalent radii's sum, unless both are Si, Ge, B or P and they share two or more N, O or C neighbours. A bond is listed as broken or made only if their distance also changes by over 0.5 Å, and a metal's contacts with metals, Si or Ge aren't listed.", "stablest_charge_at_mid-gap": {"r²SCAN": "0", "r²SCAN+rVV10": "0", "PBEsol": "0", "HSE06": "0", "DD-PBE0": "0"}, "its_mean_energy_of_solution_eV": {"from_its_crystal": {"r²SCAN": 2.9, "r²SCAN+rVV10": 2.92, "PBEsol": 3.58}, "from_the_free_atom": {"r²SCAN": -3.37, "r²SCAN+rVV10": -3.75, "PBEsol": -4.19, "HSE06": -2.71, "DD-PBE0": -2.41}}, "references'_moments_μB": {"the_free_atom": 4.0}, "mean_charge_levels_over_the_valence_edge_eV": {"r²SCAN": {"+3/+2": -0.68, "+2/+1": 0.38, "+1/0": 1.73, "0/−1": 2.85}, "r²SCAN+rVV10": {"+3/+2": -0.66, "+2/+1": 0.39, "+1/0": 1.74, "0/−1": 2.84}, "PBEsol": {"+3/+2": -0.63, "+2/+1": 0.35, "+1/0": 1.26, "0/−1": 2.35}, "HSE06": {"+3/+2": -0.12, "+2/+1": 0.97, "+1/0": 2.47, "0/−1": 3.56}, "DD-PBE0": {"+3/+2": 0.83, "+2/+1": 2.03, "+1/0": 3.77, "0/−1": 4.89}}, "methods_agree_on": {"the_stablest_charge": true, "the_sign_from_its_crystal": true, "the_sign_from_the_free_atom": true}, "by_charge": {"−1": {"mean_from_its_crystal_eV": {"r²SCAN": 3.4, "r²SCAN+rVV10": 3.46, "PBEsol": 3.88}, "mean_from_the_free_atom_eV": {"r²SCAN": -2.87, "r²SCAN+rVV10": -3.21, "PBEsol": -3.88, "HSE06": -1.97, "DD-PBE0": -1.38}, "r²SCAN_lowest_sites": {"cell 1": {"from_its_crystal_eV": 4.3, "charge_correction_in_that_eV": 0.25, "film's_bonds_changed": {"broken": {"Si–N": 2}}, "neighbours_Å": "N 2.00, Si 2.25, Si 2.29, N 2.43", "guest's_Bader_charge_e": -0.52, "cell's_moment_μB": 1.0, "guest's_Hirshfeld_moment_μB": 0.82, "highest_filled_level": {"over_the_film's_valence_edge_eV": 2.33, "share_on_the_guest": 0.76}, "lowest_empty_level": {"over_the_film's_valence_edge_eV": 3.73, "share_on_the_guest": 0.69}, "atoms_within_3.6_Å_of_the_guest_xyz": "N -0.63 0.23 1.88; Si -1.51 -1.63 0.36; Si -1.69 1.22 -0.95; N 0.48 -0.75 -2.26; N -0.64 1.97 -2.12; N -1.65 -2.41 -1.17; O -2.88 -0.87 0.98; Si -2.34 0.12 2.16; Si -0.24 0.61 -3.15; O -2.18 2.37 0.09; Si -0.42 -2.30 -2.33; O -3.06 0.54 -1.57; O -1.42 -2.88 1.43; Si 1.96 -1.75 -2.33; Si -0.46 -0.16 3.55"}, "cell 2": {"from_its_crystal_eV": 2.5, "charge_correction_in_that_eV": 0.34, "film's_bonds_changed": {"broken": {"Si–N": 3, "Si–O": 1}, "made": {"Si–N": 1, "Si–O": 1}}, "neighbours_Å": "N 1.95, N 2.16, Si 2.29, Si 2.32", "guest's_Bader_charge_e": -0.15, "cell's_moment_μB": 1.0, "guest's_Hirshfeld_moment_μB": 0.88, "highest_filled_level": {"over_the_film's_valence_edge_eV": 2.75, "share_on_the_guest": 0.71}, "lowest_empty_level": {"over_the_film's_valence_edge_eV": 4.12, "share_on_the_guest": 0.71}, "atoms_within_3.6_Å_of_the_guest_xyz": "N 1.43 -1.31 -0.11; N -1.57 1.48 -0.01; Si -1.48 0.82 -1.54; Si 1.38 1.38 1.26; O 0.40 1.71 2.55; Si 2.35 -1.54 -1.52; O 2.56 0.50 2.04; O -2.73 -0.15 -2.02; Si 2.33 -2.53 0.69; Si -2.80 1.85 1.03; O -1.13 1.57 -2.99; O 1.47 1.23 -3.03"}}}, "0": {"mean_from_its_crystal_eV": {"r²SCAN": 2.9, "r²SCAN+rVV10": 2.92, "PBEsol": 3.58}, "mean_from_the_free_atom_eV": {"r²SCAN": -3.37, "r²SCAN+rVV10": -3.75, "PBEsol": -4.19, "HSE06": -2.71, "DD-PBE0": -2.41}, "r²SCAN_lowest_sites": {"cell 1": {"from_its_crystal_eV": 3.65, "film's_bonds_changed": "none", "neighbours_Å": "N 2.03, N 2.10, Si 2.33", "guest's_Bader_charge_e": 0.11, "cell's_moment_μB": 2.0, "guest's_Hirshfeld_moment_μB": 1.82, "highest_filled_level": {"over_the_film's_valence_edge_eV": 1.62, "share_on_the_guest": 0.61}, "lowest_empty_level": {"over_the_film's_valence_edge_eV": 3.3, "share_on_the_guest": 0.77}, "atoms_within_3.6_Å_of_the_guest_xyz": "N -0.94 -0.20 1.79; N 0.37 -0.76 -1.92; Si -1.60 -1.56 0.66; Si -0.44 0.76 -2.44; Si -0.52 -2.27 -2.03; N -1.74 -2.43 -0.87; N -0.95 2.36 -1.83; Si 1.87 -1.66 -2.05; O 3.02 -1.03 -1.09; O -3.14 -0.91 1.06; Si -2.59 0.01 2.31; Si -0.50 -0.25 3.44; O -2.42 2.56 0.33"}, "cell 2": {"from_its_crystal_eV": 2.15, "film's_bonds_changed": {"broken": {"Si–N": 3, "Si–O": 1}, "made": {"Si–N": 1, "Si–O": 1}}, "neighbours_Å": "N 1.94, N 2.06, Si 2.36, Si 2.40", "guest's_Bader_charge_e": 0.21, "cell's_moment_μB": 2.0, "guest's_Hirshfeld_moment_μB": 1.65, "highest_filled_level": {"over_the_film's_valence_edge_eV": 0.85, "share_on_the_guest": 0.82}, "lowest_empty_level": {"over_the_film's_valence_edge_eV": 2.44, "share_on_the_guest": 0.71}, "atoms_within_3.6_Å_of_the_guest_xyz": "N 1.46 -1.28 -0.14; N -1.57 1.33 -0.09; Si 1.54 1.33 1.20; Si -1.55 0.77 -1.66; O 0.33 1.37 2.32; Si 2.36 -1.58 -1.59; O 2.67 0.45 2.00; Si -2.81 1.76 0.97; O -2.77 -0.21 -2.10; Si 2.31 -2.57 0.64; O -1.11 1.49 -3.05"}}}, "+1": {"mean_from_its_crystal_eV": {"r²SCAN": 3.52, "r²SCAN+rVV10": 3.47, "PBEsol": 4.36}, "mean_from_the_free_atom_eV": {"r²SCAN": -2.75, "r²SCAN+rVV10": -3.2, "PBEsol": -3.4, "HSE06": -2.36, "DD-PBE0": -2.33}, "r²SCAN_lowest_sites": {"cell 1": {"from_its_crystal_eV": 4.11, "charge_correction_in_that_eV": 0.28, "film's_bonds_changed": {"broken": {"Si–N": 1}, "made": {"Si–O": 1}}, "neighbours_Å": "N 2.12, N 2.29, Si 2.51, N 2.56", "guest's_Bader_charge_e": 0.65, "cell's_moment_μB": 3.0, "guest's_Hirshfeld_moment_μB": 2.66, "highest_filled_level": {"over_the_film's_valence_edge_eV": 1.22, "share_on_the_guest": 0.75}, "lowest_empty_level": {"over_the_film's_valence_edge_eV": 2.73, "share_on_the_guest": 0.84}, "atoms_within_3.6_Å_of_the_guest_xyz": "N -0.40 -1.47 1.48; N -0.67 1.38 -1.71; Si -0.20 -0.20 -2.50; N 0.54 -1.65 -1.88; O -2.21 1.55 0.36; Si -2.35 1.57 -1.27; Si -1.49 -2.62 0.92; O 0.27 0.29 3.30; Si -0.31 -1.21 3.16"}, "cell 2": {"from_its_crystal_eV": 2.93, "charge_correction_in_that_eV": 0.32, "film's_bonds_changed": {"broken": {"Si–N": 3, "Si–O": 1}, "made": {"Si–N": 1, "Si–O": 2}}, "neighbours_Å": "N 1.93, N 2.11, Si 2.36", "guest's_Bader_charge_e": 0.58, "cell's_moment_μB": 3.0, "guest's_Hirshfeld_moment_μB": 2.42, "highest_filled_level": {"over_the_film's_valence_edge_eV": -0.34, "share_on_the_guest": 0.38}, "lowest_empty_level": {"over_the_film's_valence_edge_eV": 1.13, "share_on_the_guest": 0.8}, "atoms_within_3.6_Å_of_the_guest_xyz": "N 1.31 -1.42 0.04; N -1.82 1.07 -0.08; Si 1.44 1.09 1.51; O 0.24 1.26 2.59; Si -2.44 1.06 -1.65; O 1.25 0.78 -2.80; N 0.28 2.84 -1.45; Si 2.17 -1.89 -1.41; O 2.54 0.18 2.29; Si -2.95 1.40 1.18; O -1.19 -1.63 -2.82; O -1.39 1.44 -2.84; Si 0.16 2.00 -2.90; N 2.15 2.62 1.01; Si 2.09 -2.78 0.87"}}}, "+2": {"mean_from_its_crystal_eV": {"r²SCAN": 5.48, "r²SCAN+rVV10": 5.38, "PBEsol": 6.06}, "mean_from_the_free_atom_eV": {"r²SCAN": -0.79, "r²SCAN+rVV10": -1.29, "PBEsol": -1.71, "HSE06": -0.51, "DD-PBE0": -0.51}, "r²SCAN_lowest_sites": {"cell 1": {"from_its_crystal_eV": 5.4, "charge_correction_in_that_eV": 1.23, "film's_bonds_changed": {"broken": {"Si–N": 1}, "made": {"Si–O": 1}}, "neighbours_Å": "N 2.02, N 2.35, O 2.53, N 2.72", "guest's_Bader_charge_e": 1.14, "cell's_moment_μB": 4.0, "guest's_Hirshfeld_moment_μB": 3.31, "highest_filled_level": {"over_the_film's_valence_edge_eV": -0.7, "share_on_the_guest": 0.87}, "lowest_empty_level": {"over_the_film's_valence_edge_eV": 0.76, "share_on_the_guest": 0.76}, "atoms_within_3.6_Å_of_the_guest_xyz": "N -0.38 -1.55 1.23; N -0.56 1.17 -1.96; O -2.11 1.40 0.09; N 0.53 -1.63 -2.12; Si -0.16 -0.29 -2.96; O 0.28 0.22 2.99; Si -2.27 1.43 -1.56; Si -1.48 -2.71 0.65; Si -0.29 -1.29 2.95"}, "cell 2": {"from_its_crystal_eV": 5.57, "charge_correction_in_that_eV": 1.31, "film's_bonds_changed": {"broken": {"Si–N": 3, "Si–O": 1}, "made": {"Si–N": 1, "Si–O": 2}}, "neighbours_Å": "N 2.01, O 2.14, N 2.15, N 2.15, Si 2.35", "guest's_Bader_charge_e": 0.82, "cell's_moment_μB": 2.0, "guest's_Hirshfeld_moment_μB": 1.5, "lowest_empty_level": {"over_the_film's_valence_edge_eV": -0.78, "share_on_the_guest": 0.69}, "atoms_within_3.6_Å_of_the_guest_xyz": "N -1.87 -0.56 -0.49; O -0.17 -1.27 1.71; N 0.15 1.05 -1.86; N 1.89 0.93 0.41; Si 1.19 -1.84 0.86; Si 1.48 1.87 -0.97; Si -3.10 -0.38 0.75; N 0.33 3.15 -0.61; Si -0.75 2.59 -1.80; Si -1.14 -0.84 2.99; Si -2.53 -0.74 -2.06; Si 0.06 0.16 -3.37; N 1.34 -3.20 -0.10; N -2.56 -0.18 2.34; O 0.27 2.82 2.12; O 1.17 -1.00 -3.21; O -1.49 -0.37 -3.25; O 2.31 -1.89 2.01"}}}, "+3": {"mean_from_its_crystal_eV": {"r²SCAN": 8.51, "r²SCAN+rVV10": 8.35, "PBEsol": 8.73}, "mean_from_the_free_atom_eV": {"r²SCAN": 2.24, "r²SCAN+rVV10": 1.68, "PBEsol": 0.96, "HSE06": 2.44, "DD-PBE0": 2.51}, "r²SCAN_lowest_sites": {"cell 1": {"from_its_crystal_eV": 8.53, "charge_correction_in_that_eV": 2.78, "film's_bonds_changed": {"broken": {"Si–N": 1}, "made": {"Si–O": 1}}, "neighbours_Å": "N 1.94, N 2.22, N 2.24, O 2.43", "guest's_Bader_charge_e": 1.35, "cell's_moment_μB": 3.0, "guest's_Hirshfeld_moment_μB": 2.4, "lowest_empty_level": {"over_the_film's_valence_edge_eV": -1.03, "share_on_the_guest": 0.77}, "atoms_within_3.6_Å_of_the_guest_xyz": "N -0.26 -1.30 1.42; N -0.42 1.36 -1.70; N 0.59 -1.31 -1.72; O -1.89 1.49 0.37; Si -0.06 -0.05 -2.76; Si -2.14 1.63 -1.29; Si -1.40 -2.52 0.91; O 0.42 0.45 3.25; Si -0.16 -1.05 3.21; N -1.40 -3.04 -0.71; O -3.05 0.34 -1.68; Si -0.19 -2.95 -1.89; O -2.82 -1.77 1.30"}, "cell 2": {"from_its_crystal_eV": 8.5, "charge_correction_in_that_eV": 2.8, "film's_bonds_changed": {"broken": {"Si–N": 2, "Si–O": 1}, "made": {"Si–O": 2}}, "neighbours_Å": "N 1.88, N 1.90, N 2.03, O 2.47", "guest's_Bader_charge_e": 1.12, "cell's_moment_μB": 1.0, "guest's_Hirshfeld_moment_μB": 0.86, "lowest_empty_level": {"over_the_film's_valence_edge_eV": -0.8, "share_on_the_guest": 0.47}, "atoms_within_3.6_Å_of_the_guest_xyz": "N -1.87 0.14 0.13; N 1.45 -1.20 0.27; N 0.41 1.64 -1.13; O 0.34 -0.17 2.44; Si 1.84 -0.24 1.72; Si 1.72 2.25 -0.01; Si -2.43 0.08 -1.49; Si 0.30 0.93 -2.73; O -1.28 0.42 -2.60; O 1.48 -0.17 -2.60; N 2.45 1.39 1.34; Si -2.92 0.40 1.50; Si 2.17 -2.35 -0.86; Si -0.42 3.22 -0.95"}}}}, "doubts": ["Some of these results are doubtful; see the notes after them."], "notes_on_the_results": {"doubts": ["At charge +2, the cells' sites rank quite differently in PBEsol and DD-PBE0 than in r²SCAN, so the mean there is probably too high, and its levels unsure."]}, "run_times": ["the guest's starting places, by geometry alone, 2 runs: 11 to 15 s each on 4 vCPUs (AMD EPYC).", "relaxations with a learned potential, and not DFT, 20 runs (111 atoms): 3 to 17 s each on one shared H100.", "relaxations at each charge, in r²SCAN at the searches' cutoff, in our DFT code, 2 runs (111 atoms): 5,134 to 6,570 s each on 16 vCPUs (Intel Xeon).", "relaxations at each charge, in r²SCAN at the searches' cutoff, in our DFT code, 5 runs (111 atoms): 272 to 1,082 s each on 4 vCPUs (AMD EPYC 9755, AMD EPYC 9845).", "single points in r²SCAN, then r²SCAN+rVV10, then PBEsol, with the search for lower states, in our DFT code, 12 runs (110 to 111 atoms): 59 to 715 s each on 8 vCPUs (AMD EPYC, Intel Xeon).", "single points in HSE06, then DD-PBE0, with the search for lower states, in our DFT code, 2 runs (110 atoms): 13 s each on one H200.", "relaxations of the film with the guest taken out, in r²SCAN at the searches' cutoff, in our DFT code, 2 runs (110 atoms): 803 to 1,406 s each on 4 vCPUs (Intel Xeon).", "single points in HSE06, then DD-PBE0, with the search for lower states, in our DFT code, 10 runs (111 atoms): 33 to 62 s each on one H100.", "single points in r²SCAN, with the search for lower states, in our DFT code (110 atoms): 501 s on 8 vCPUs (Intel Xeon).", "the free atom in r²SCAN, in our DFT code (1 atoms): 29 s on 8 vCPUs (AMD EPYC).", "the free atom in r²SCAN+rVV10, in our DFT code (1 atoms): 34 s on 8 vCPUs (AMD EPYC).", "the free atom in PBEsol, in our DFT code (1 atoms): 9 s on 8 vCPUs (AMD EPYC).", "the free atom in HSE06, in our DFT code (1 atoms): 70 s on 8 vCPUs (AMD EPYC).", "the free atom in DD-PBE0, in our DFT code (1 atoms): 137 s on 8 vCPUs (AMD EPYC).", "the guest's own crystal, relaxed in r²SCAN, in our DFT code (2 atoms): 16 s on 8 vCPUs (AMD EPYC).", "the guest's own crystal, relaxed in r²SCAN+rVV10, in our DFT code (2 atoms): 17 s on 8 vCPUs (AMD EPYC).", "the guest's own crystal, relaxed in PBEsol, in our DFT code (2 atoms): 9 s on 8 vCPUs (AMD EPYC)."]}